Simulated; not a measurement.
{"molecule": "Al(SH)", "what": "The cross section and rate for the ionisation of (sulfanyl)aluminium by electrons, with its polarisability, in the gas", "formula": "HAlS", "ligands": {"SH": "sulfanyl"}, "about": "Each species is calculated as one molecule in vacuum, in its lowest form found. Molecules are chosen to fill series, and some have never been made.", "series": ["The ions of M(SH), in the gas", "The ions of AlX, in the gas", "The ions of AlHₙ(SH), in the gas", "The ions of AlMeₙ(SH), in the gas", "The ions of AlClₙ(SH), in the gas", "The ions of Al(SH)ₙ, in the gas"], "method": {"structure": "The lowest form found of the neutral, a singlet, from starts that the learned potential OrbMol-v2 proposed. It was relaxed in ωB97X-D3(BJ), in PySCF.", "cross_section": "The binary-encounter-Bethe (BEB) model of Kim and Rudd (Phys. Rev. A 50, 3954), a formula with no fitted constant, on the binding and kinetic energies of Hartree–Fock orbitals from PySCF 2.15.1. Those are in def2-TZVP. The level with the largest share (95%) of the orbital that ωB97X-D3(BJ)'s ion lacks is moved to ωB97M-V's vertical ionisation energy, as is any that lies above that, and the others keep Hartree–Fock's energies, which are often too deep. The rates depend strongly on those levels, so they're rougher than the peak. It's the total over all the ions that a collision gives, but leaves out excitation followed by autoionisation. Orbitals of like energies are listed together. Atoms beyond Ne have that basis uncontracted, and SBKJC core potentials, after Huo and Kim (Chem. Phys. Lett. 319, 576). Ionisation from those cores is left out.", "on_G₀W₀'s_levels": "The same sum, on ωB97X-D3(BJ)'s orbitals in that basis, with their binding energies from PySCF's G₀W₀ (density-fitted, by analytic continuation), and with no level moved. Each estimates a band of the photoelectron spectrum, without spin–orbit coupling, though beyond about 20 eV a real band often breaks up into satellites. Levels that DFT puts deeper than 40 eV only keep DFT's energies, and are marked so. A level's make-up is Löwdin's, in the free atoms' orbitals.", "dipole_and_polarisability": "ωB97M-V without its VV10 term, in PySCF, with all electrons in x2c-TZVPPall and diffuse functions. The polarisability is the electronic part alone, from the dipole in small static fields."}, "checks_against_measurements": ["On 13 measured peak cross sections of main-group molecules (etchants, CO2 and halides of Si, Ga, Ge and Sn), BEB on Hartree–Fock's levels is off by a mean of 1.54 Å² (20.6%), and it misses the limits that were set beforehand (20% in values, 50% in their differences, and 85% of those with the right sign). Its mean signed error is -9.8%, and its largest is 3.71 Å². Its differences between related molecules are 38% off, and 10 of the 11 that are clearly not zero have the right sign. On those 13, BEB on G₀W₀'s levels is off by 22.7%, and misses the limits too. On 7 more (alcohols, oxides of nitrogen and C2H2), which are too few to judge, the two are off by 12.5% and 20.6%, or 16.1% and 19.5% with a rough value for SiMe4.", "The rates, and the cross sections away from the peak, aren't checked.", "On 240 measured photoelectron bands up to 20 eV, of 50 small closed-shell molecules with no metal (matched in order), G₀W₀ is off by a mean of 0.24 eV (1.6%) and at most 1.0 eV, which passes the limit of 3% that was set beforehand. On 58 measured first bands of closed shells, many with heavy atoms, G₀W₀ is off by a mean of 0.15 eV (1.3%) and at most 0.5 eV, which passes the limit of 3% that was set beforehand. Radicals' aren't checked.", "On 16 measured polarisabilities (of hydrides, halides, three metallocenes and OsO4), ωB97M-V is off by a mean of 0.31 Å³ (3.6%), which passes the limit of 6% that was set beforehand, as do its trends. It had no case like this one, so this counts as unchecked."], "vertical_ionisation_energy_eV": {"ωB97M-V": 8.58, "PBE0-D3(BJ)": 8.47, "r²SCAN-D4": 8.36, "B2GP-PLYP-D3(BJ)": 8.49, "CCSD(T)": 8.63}, "Hartree–Fock_orbitals_[binding_eV,kinetic_eV,electrons]": [[8.3, 10.3, 2, "moved to the ionisation energy"], [10.2, 16.4, 2], [12.9, 13.8, 2], [14.7, 17.2, 2], [25.7, 11.4, 2]], "BEB_cross_section_Å²": {"10 eV": 0.482, "12 eV": 1.43, "15 eV": 2.89, "20 eV": 4.99, "30 eV": 7.09, "50 eV": 8.07, "70 eV": 7.81, "100 eV": 7.05, "200 eV": 5.03, "500 eV": 2.72, "1000 eV": 1.59}, "its_peak": {"eV": 51, "Å²": 8.08}, "BEB_rate_coefficient_for_Maxwellian_electrons_m³_per_s": {"kT = 2 eV": {"value": 6.7e-16, "with_the_methods'_highest_and_lowest_ionisation_energies": [6.5e-16, 7.5e-16]}, "kT = 3 eV": {"value": 4.1e-15, "with_the_methods'_highest_and_lowest_ionisation_energies": [4e-15, 4.4e-15]}, "kT = 5 eV": {"value": 2e-14, "with_the_methods'_highest_and_lowest_ionisation_energies": [2e-14, 2.1e-14]}, "kT = 10 eV": {"value": 7.8e-14, "with_the_methods'_highest_and_lowest_ionisation_energies": [7.8e-14, 8.1e-14]}}, "on_G₀W₀'s_levels": {"G₀W₀_levels_[binding_eV,kinetic_eV,electrons,make-up]": [[8.7, 11.4, 2, "49% Al 3s, 29% S 3p"], [10.0, 16.5, 2, "91% S 3p"], [12.5, 13.3, 2, "59% S 3p, 29% Al 3s"], [14.1, 17.0, 2, "55% S 3p, 25% H 1s"], [22.1, 11.5, 2, "69% S 3s"]], "BEB_cross_section_Å²": {"10 eV": 0.436, "12 eV": 1.42, "15 eV": 3.0, "20 eV": 5.16, "30 eV": 7.42, "50 eV": 8.45, "70 eV": 8.17, "100 eV": 7.36, "200 eV": 5.24, "500 eV": 2.83, "1000 eV": 1.66}, "its_peak": {"eV": 51, "Å²": 8.45}, "BEB_rate_coefficient_for_Maxwellian_electrons_m³_per_s": {"kT = 2 eV": 6.7e-16, "kT = 3 eV": 4.1e-15, "kT = 5 eV": 2e-14, "kT = 10 eV": 8.2e-14}, "agreement": "Its first level, at 8.65 eV, is 1% above ωB97M-V's vertical ionisation energy. Its peak is 5% above that on Hartree–Fock's levels, and its rate at kT = 3 eV is 2% above theirs."}, "in_ωB97M-V": {"dipole_moment_D": 1.39, "mean_polarisability_Å³": 9.55}, "atoms_in_ωB97X-D3(BJ)_Å": "Al 0.000 0.000 0.000; S -1.237 1.231 -1.397; H -0.106 1.779 -1.874", "run_times": ["ωB97X-D3(BJ) relaxations of a neutral species, with its vibrations, and its single points in four functionals and with spin–orbit coupling, and its ions at that structure, its Hartree–Fock orbitals and its dipole in small fields, in PySCF (3 atoms): 63 s on 4 vCPUs (AMD EPYC).", "ωB97X-D3(BJ) single points of a neutral and its cation, with the neutral's Hartree–Fock orbitals and G0W0 levels, in PySCF (3 atoms): 12 s on 4 vCPUs (Intel Xeon)."]}